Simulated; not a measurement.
{"formula": "Zn2ZrF8", "space_group": "C2/m", "property": "lattice thermal conductivity", "of": {"temperature_K": 300}, "method": {"name": "the phonons' Boltzmann equation with three-phonon, four-phonon and isotope scattering, and wave-like tunnelling between branches, on forces from r²SCAN", "program": "The DFT code, phono3py 4.13 and FourPhonon 1.3, with our own scripts for the force constants", "known_error": "In our test of r²SCAN near 300 K on 7 crystals with such strongly damped phonons, it was typically a factor of 1.4 from the measured value, and mostly too low."}, "notes": ["The crystal is taken as perfectly ordered, and any mixing of its elements on one kind of site, as in a solid solution, would usually lower the conductivity, and greatly if their masses differ widely.", "The conductivity is a mean over directions, for the perfect lattice as it is at 0 K, whether or not that survives to this temperature.", "The force constants were fitted to the forces in 128 randomly displaced supercells, with Born charges found by perturbation theory with r²SCAN.", "The strongest bonds set the cubic forces' share, which says little of a loosely held atom.", "The carriers' medians are weighted by the heat that each mode carries, and that of the free path needn't be the product of the other two. These medians follow whichever modes still carry the heat, so more scattering can raise them.", "Branches are counted from the lowest at each wavevector.", "The phonons' mesh has 770 wavevectors, and a listed mode's share of the heat is that of all its equivalent wavevectors together. The modes nearest Γ also stand for the longer waves that the mesh misses, so their shares, and those of the lowest frequencies, depend on the mesh. The four-phonon rates are sampled at random, so the lifetime and share of a mode that is scattered mostly that way can be far off.", "Tunnelling between branches is in the conductivity, and is left out of the shares of the heat and of the medians.", "An element's sites are numbered in the order in which the structure lists them.", "Wavevectors q are in the reciprocal axes of the conventional cell.", "The remaining notes are on the crystal's structure and ground state.", "The gap of a halide in r²SCAN is typically 25 to 35% too narrow, by our tests."], "caution": "Some of these results are doubtful; see the notes after them.", "structure": {"cell": {"a": 9.373, "b": 6.984, "c": 4.269, "beta": 93.48}, "sites": [["Zn", "4i", 0.3813, 0, 0.7248], ["Zr", "2a", 0, 0, 0], ["F", "4i", 0.1735, 0, 0.7431], ["F", "4i", 0.4041, 0, 0.2419], ["F", "8j", 0.1009, 0.2109, 0.2482]], "relaxed_in": "r²SCAN", "starting_structure": "a calculated one from the Alexandria database"}, "values": {"conductivity_W_per_m_K": 2.3, "conductivity_by_axis_W_per_m_K": {"a": 2.1, "b": 2.8, "c": 2.2}, "principal_conductivities_W_per_m_K": [1.8, 2.5, 2.8], "isotopically_pure_conductivity_W_per_m_K": 2.4, "conductivity_in_100_nm_grains_W_per_m_K": 2.0, "conductivity_by_axis_within_one_100_nm_grain_W_per_m_K": {"a": 1.8, "b": 2.5, "c": 1.9}, "frequency_below_which_heat_is_carried_in_100_nm_grains_cm-1": {"50%": 60, "90%": 233}, "percent_of_heat_by_the_lowest_three_branches_in_100_nm_grains": 66, "lattice_thermal_diffusivity_mm2_per_s": 0.84, "isochoric_heat_capacity_MJ_per_m3_K": 2.8, "heat_carriers": {"median_free_path_nm": 8.8, "median_speed_km_per_s": 2.3, "median_lifetime_ps": 3.0, "percent_of_heat_capacity_that_carries_half_the_heat": 0.95}, "frequency_below_which_heat_is_carried_cm-1": {"50%": 52, "90%": 209}, "percent_of_heat_by_frequency_cm-1": {"0 to 50": 46, "50 to 100": 31, "100 to 150": 7, "150 to 200": 5, "200 to 250": 4, "250 to 300": 2, "over 300": 5}, "percent_of_heat_by_branch": {"1": 28, "2": 27, "3": 17, "4": 4, "5": 3, "6": 1, "7 to 33": 19}, "modes_that_carry_the_most_heat": [{"branch": 1, "at": "q = (0, 0, 1/11)", "equivalent_wavevectors": 2, "frequency_cm-1": 14, "speed_km_per_s": 2.9, "lifetime_ps": 48, "percent_of_heat": 3.2}, {"branch": 1, "at": "q = (0, 1/7, 1/11)", "equivalent_wavevectors": 4, "frequency_cm-1": 20, "speed_km_per_s": 2.7, "lifetime_ps": 26, "percent_of_heat": 2.6}, {"branch": 2, "at": "q = (0, 0, 1/11)", "equivalent_wavevectors": 2, "frequency_cm-1": 17, "speed_km_per_s": 2.4, "lifetime_ps": 55, "percent_of_heat": 2.5}, {"branch": 3, "at": "q = (1/5, 1/7, 0)", "equivalent_wavevectors": 4, "frequency_cm-1": 49, "speed_km_per_s": 5.0, "lifetime_ps": 6.5, "percent_of_heat": 2.2}, {"branch": 3, "at": "q = (1/5, 0, 0)", "equivalent_wavevectors": 2, "frequency_cm-1": 38, "speed_km_per_s": 5.2, "lifetime_ps": 9.9, "percent_of_heat": 2.2}, {"branch": 2, "at": "q = (0, 1/7, 0)", "equivalent_wavevectors": 2, "frequency_cm-1": 16, "speed_km_per_s": 2.3, "lifetime_ps": 50, "percent_of_heat": 2.1}, {"branch": 3, "at": "q = (0, 1/7, 0)", "equivalent_wavevectors": 2, "frequency_cm-1": 43, "speed_km_per_s": 6.1, "lifetime_ps": 7.2, "percent_of_heat": 2.1}, {"branch": 2, "at": "q = (1/5, 0, 0)", "equivalent_wavevectors": 2, "frequency_cm-1": 14, "speed_km_per_s": 2.0, "lifetime_ps": 58, "percent_of_heat": 1.8}], "heat_capacity_weighted_anharmonic_linewidth_percent_of_frequency": 7.0, "cubic_forces_at_classical_thermal_displacements_percent_of_harmonic": 21, "four_phonon_percent_of_heat_carrying_phonons_scattering": 19, "tunnelling_percent_of_conductivity": 24}, "ground_state": {"method": "r²SCAN", "program": "dft", "energy_above_hull_meV_per_atom": 71, "magnetic_order": "none"}, "notes_on_the_results": {"notes": ["The direction of the lowest principal value lies 39° from the normal to b and c.", "The conductivity would be 18% higher without four-phonon scattering, and unchanged in the relaxation-time approximation.", "Our own correction for the longest sound waves, which phono3py's mesh samples poorly, gives 10% of the conductivity.", "The grains' walls are taken to scatter every phonon. The conductivity in grains includes 0.57 W/(m K) of tunnelling, which was calculated again with the walls' scattering added to the modes' widths. The values by axis within one grain include tunnelling.", "Tunnelling isn't calculated again for the mean values without four-phonon scattering and with one isotope of each element, but is held at 0.57 W/(m K).", "By the fitted force constants, the lowest optical mode at Γ is 78 cm⁻¹, moving the atoms mostly along c, with 58% of its kinetic energy on Zn, 22% on Zr and 20% on F (14% on F3); and the lowest mode of the waves that double the cell, at the zone-boundary point q = (1, 0, 0), is 36 cm⁻¹, with 42% of its kinetic energy on Zr, 31% on Zn and 27% on F (15% on F3). Under 40 cm⁻¹ the fit can be off by tens of cm⁻¹, and can hide a weak instability. A mode can be low because its atoms are heavy, so these shares needn't show which atom is held most loosely.", "At 300 K its phonons are strongly damped. Heat then also shifts their frequencies, which is left out, and can change the value by a third or more.", "A separate calculation of its harmonic spectrum, by frozen waves, found no imaginary mode at its own wavevectors."]}, "run_times": {"this_property": ["Drawing of randomly displaced supercells: 1 s on 4 vCPUs (AMD EPYC).", "r²SCAN single point, 104 runs: from 8 s (33 atoms, 2×2×2 k-mesh) to 30 s (55 atoms, 6 k-points) on 4 vCPUs (Intel Xeon), summing to 31 min.", "r²SCAN single point, 28 runs: from 4 s to 15 s (both of those: 55 atoms, 2×2×2 k-mesh) on 16 vCPUs, summing to 4.8 min.", "r²SCAN DFPT permittivity and Born charges with their ground state (11 atoms, 72 k-points, further k-points of its own for the field's response): 5 s on 16 vCPUs (Intel Xeon).", "phono3py and FourPhonon, phonon Boltzmann transport with three-phonon scattering and randomly sampled four-phonon processes, after a fit of force constants to given forces (11 atoms, 770 three-phonon q-points): 5.0 min on 16 vCPUs (Intel Xeon).", "Together these used 4.7 vCPU-hours."]}}